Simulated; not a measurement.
{"fragment": "AlI3", "formula": "AlI3", "covered_by": "CH3O*, 12 in the cell, or 8.6 a nm²", "face": "Al₃Ta(110)", "about": "Part of a network of reactions for the thermal atomic layer deposition of Al3Ta on itself. The slab was cut from the crystal at rev-vdW-DF2's lattice (a = 3.846, c = 8.550 Å), and is 8.1 Å thick, with its lowest 57% of atoms held and Al outermost. In rev-vdW-DF2 it had the lowest surface energy of 23 endings of 9 low-index faces that aren't polar, each in its smallest cell, at chemical potentials midway between those of the film's equilibria with its two neighbouring solids. In rev-vdW-DF2's tests of this slab with Cl, CO and an adatom, a finer k-mesh than the energies' moved an energy of adsorption by up to 0.01 eV (0.7%), a wider cell (where the site was the same) by 0.01 eV (0.6%), and more held layers by 0.04 eV (2.3%), where the percentages are of those energies' mean size.", "method": "Plane-wave PAW DFT in our DFT code. rev-vdW-DF2 made the structures and vibrations, from starts that learned potentials proposed, and r²SCAN+rVV10, optB88-vdW and RPBE are single points on those structures. optB88-vdW is close kin to rev-vdW-DF2, so their agreement shows little. RPBE has no dispersion, so it binds large fragments too weakly, to the slab and to each other. A star marks what is adsorbed. Energies are electronic, with no zero-point energy unless they say so. PET-MAD ran with D3 dispersion. The slab is Al66Ta18, with its lowest 48 atoms held, in a cell of 1.40 nm² by 27.5 Å, with a dipole correction. Its k-mesh is 2×2 shifted for structures and 3×3 for energies, which are extrapolated from a Gaussian smearing of 0.2 eV. Each energy had a search for lower electronic states. rev-vdW-DF2's also tested for a magnet, and the other methods have spin only where it found one. In a bond or a structure the slab's atoms are marked (s) and the layer's (l), and z is from the slab's highest atom under the layer alone. Atoms count as bonded within 1.22 times the sum of their covalent radii plus 0.1 Å, and hollows of different stacking aren't told apart. Wavenumbers are with the slab held still, so by the reduced mass the stretch of a bond to one of its atoms is too low, by up to about half where that atom is much the lighter. The layer is held still too, so the stretch of a heavy atom's bond to one of its light atoms can be several times too low. The layer's copies are spectators, and whatever the equation names is added to them. Every structure has that same count, which stay whole on the slab but are arranged anew, and its energy is taken against the layer alone, as its own search arranged it, which needn't be the lowest way. What is added can squeeze the spectators into the rest of a small cell, which can cost more than on a wide face at this coverage. Only a metal atom that is added, bare or in a complex, may bond to spectators, and not if one of its ligands is their like. Any other bond to one counts as another species, and so as another step. Whether such a layer would form, or last at a process's temperature, isn't tested here.", "the_layer_alone_in_rev-vdW-DF2": {"copies_by_their_bonds": {"O to 2 Al": 12}}, "known_errors": ["Against 9 binding energies of H, O and small molecules on Ru, Rh and Ir, derived from measurements, the mean absolute error was 0.33 eV (29% of the mean size) in rev-vdW-DF2, 0.49 (43%) in r²SCAN+rVV10, 0.33 (29%) in optB88-vdW and 0.29 (25%) in RPBE. In rev-vdW-DF2, all of them were too strong. RPBE's error is mostly that of NH₃ and two alkanes, which it binds too weakly or not at all. In rev-vdW-DF2, 7 differences between them of over 0.2 eV (0.61 on average) were 25% off, and 100% had the right sign. So rev-vdW-DF2 missed our pass mark (0.2 eV and 25%, with differences under 50% off and 85% right in sign). Trends between faces are barely tested. No measured case had a halogen, a precursor or a large ligand, or was on Mo or a compound.", "In all 26 whole reactions that were checked against tabulated enthalpies (of metal halides, carbonyls and RuO₄), all four methods put the way from the gaseous precursor to the film too far uphill, by a mean 1.6 to 1.9 eV a molecule (47% to 57% of the mean size). Their spread doesn't show this error, and how it's shared among the steps is unknown.", "That check is of clean faces. Among spectators only two values were checked, water's binding among O on Ru and CO's barrier to burning among O on Rh (with 0.44 of a layer, against the measured 0.5), and the mean absolute error was 0.18 eV (20% of the mean size) in rev-vdW-DF2, 0.33 (37%) in r²SCAN+rVV10, 0.18 (21%) in optB88-vdW and 0.27 (30%) in RPBE. These are too few for a pass.", "A lower arrangement may exist. A fragment that is no step's reactant has seldom had such a start.", "Of 161 random states and tops on covered faces, a search twice as long from another seed found one lower by over 0.1 eV for 29 (18%), by 1.12 eV at most, and only a higher one for 25. It found one for 1 of the 2 that had none.", "In 14 random cases with no spin in the narrower cells, VASP's r²SCAN+rVV10 gave the saddles' heights over their two ends within 0.008 eV of this program's on average (1.0% of their mean size), and 0.04 eV at worst."], "search": "The learned potential PET-MAD relaxed 56 starts, and then 32 changes to the lowest. The starts brought the free molecule down onto the layer or into a hole in it, or took its poses from the clean face, so a lower form may lie behind a barrier. Some were set aside, as a spectator rose out of contact with the slab (6 starts); one of the slab's atoms left its site (5 starts); it broke up (3 starts). Another learned potential relaxed the lowest again. DFT relaxed 5 of the proposed structures.", "reaction": "AlI3(g) → AlI3*", "its_energy_eV": {"covered": {"rev-vdW-DF2": -0.59, "r²SCAN+rVV10": -0.61, "optB88-vdW": -0.79, "RPBE": 0.19, "range": "0.98 eV, 180% of their mean size (0.20 eV without RPBE)", "signs": "differ, but only by RPBE's"}, "clean": {"rev-vdW-DF2": -2.66, "r²SCAN+rVV10": -2.75, "optB88-vdW": -2.6, "RPBE": -1.57}}, "rise_from_the_clean_face_eV": {"rev-vdW-DF2": 2.08, "r²SCAN+rVV10": 2.13, "optB88-vdW": 1.81, "RPBE": 1.76, "range": "0.37 eV, 19% of their mean size (0.32 eV without RPBE)", "signs": "agree"}, "in_rev-vdW-DF2": {"bonded": "it lies clear of the slab", "bonded_on_the_clean_face": "Al to 4 Al and 1 Ta; I to 2 Al; I to 1 Al (×2)", "bonds_to_the_slab_Å": "none, and the nearest contact is 5.74 Å", "own_bonds_Å": {"Al1–I2": 2.51, "Al1–I3": 2.51, "Al1–I4": 2.51}, "bader_charge_e": -0.1, "bader_charges_e": {"Al1": 1.94, "I2": -0.68, "I3": -0.68, "I4": -0.68}, "work_function_eV": {"the_layer_alone": 2.62, "with_it": 3.44}, "wavenumbers_cm-1": "8 14 17 27 29 32 58 58 108 149 376 378", "to_the_nearest_spectators_Å": ["Al1–H(l) 2.22", "I4–H(l) 3.22", "I3–H(l) 3.49"], "structure_Å": "Al1 0.00 0.00 5.44; I2 -2.18 -1.24 5.62; I3 0.00 2.47 5.89; I4 2.18 -1.24 5.59; H(l) -0.01 0.26 3.24; H(l) 0.85 -2.75 3.08; H(l) 1.70 1.68 2.94"}, "notes": ["AlI3* is bound differently on the clean face (Al to 4 Al and 1 Ta; I to 2 Al; I to 1 Al (×2)), so the two faces' values are of unlike states."], "doubts": ["Some of these results are doubtful; see the notes after them."], "notes_on_the_results": {"doubts": ["In rev-vdW-DF2 1 of 5 starts of AlI3* didn't stay as they were. The lowest of those moved an atom of the surface by 1.8 Å, 2.37 eV above the given state."]}, "run_times": ["a search for a fragment's layers with the learned potential PET-MAD (194 atoms): 5,577 s on 16 vCPUs (Intel Xeon).", "anneals by molecular dynamics, and relaxations with a learned potential, and not DFT (144 atoms): 123 s on one shared H100.", "relaxations with a learned potential, and not DFT, 2 runs (144 to 148 atoms): 2 s each on one shared H100.", "rev-vdW-DF2 relaxation of a slab in our DFT code, 9 runs (144 to 148 atoms): 105 to 404 s each on 16 vCPUs (AMD EPYC, Intel Xeon).", "rev-vdW-DF2 single point on a slab in our DFT code, with a search for lower electronic states, 6 runs (144 to 148 atoms): 26 to 743 s each on 16 vCPUs (AMD EPYC, Intel Xeon).", "a search for a fragment's poses with the learned potential PET-MAD (88 atoms): 657 s on 16 vCPUs (AMD EPYC).", "a search for a fragment's poses among spectators with the learned potential PET-MAD (148 atoms): 1,533 s on 16 vCPUs (AMD EPYC).", "r²SCAN+rVV10 single point on a slab in our DFT code, with a search for lower electronic states, 4 runs (144 to 148 atoms): 189 to 591 s each on 16 vCPUs (AMD EPYC, Intel Xeon).", "optB88-vdW single point on a slab in our DFT code, with a search for lower electronic states, 4 runs (144 to 148 atoms): 99 to 348 s each on 16 vCPUs (AMD EPYC, Intel Xeon).", "RPBE single point on a slab in our DFT code, with a search for lower electronic states, 4 runs (144 to 148 atoms): 50 to 104 s each on 16 vCPUs (AMD EPYC, Intel Xeon).", "rev-vdW-DF2 force constants of an adsorbate by finite differences in our DFT code (148 atoms): 492 s on 16 vCPUs (AMD EPYC).", "rev-vdW-DF2 relaxation with a molecule's height held in our DFT code, with the learned potential PET-MAD choosing the steps (148 atoms): 173 s on 16 vCPUs (AMD EPYC)."]}